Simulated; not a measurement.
{"material": "amorphous Si₇₄H₂₀N₆ at 2.265 g/cm³", "nominal_atomic_percent": {"H": 20.0, "N": 6.0, "Si": 74.0}, "how_its_cells_were_made": "Learned potentials (NEPs) cooled 6 melts of about 115 atoms (starting temperature 2100 to 2300 K) at 19 to 300 K/ps, at the stated density. Of several coolings of each, the amorphous one of lowest energy was annealed by the learned potential PET-MAD. The amorphous ones were 5 from NEP89 and 1 from the NEP fitted to PBEsol. VASP, in r²SCAN+rVV10 without spin, then relaxed each glass's atoms at 0 K. Springs hindered gas molecules from forming while it was hot. The density is an input. So fast a quench leaves far more dangling bonds than a real film has, and the composition may really crystallise or unmix.", "cell": "Number 3 of 6. One cell's values scatter about the glass's.", "atoms_in_the_cell": {"H": 23, "N": 7, "Si": 85}, "structure": {"method": "A learned potential's quench, last relaxed in r²SCAN+rVV10 by our DFT code.", "cubic_cell_side_angstrom": 12.252, "positions_angstrom": {"H": [[5.06, 2.64, 9.39], [6.64, 4.67, 7.82], [7.99, 6.04, 6.53], [4.17, 4.35, 10.75], [12.17, 4.4, 7.52], [7.4, 7.22, 1.12], [8.63, 4.1, 11.5], [7.27, 1.57, 9.66], [10.02, 7.32, 0.31], [10.05, 5.33, 7.35], [4.61, 1.67, 7.01], [8.05, 4.05, 3.02], [5.92, 7.83, 12.07], [6.64, 5.72, 1.44], [6.52, 4.89, 10.97], [9.75, 5.18, 1.81], [9.07, 4.02, 6.5], [7.37, 4.38, 4.99], [9.0, 6.52, 9.03], [6.09, 2.89, 6.27], [4.95, 4.31, 0.51], [9.78, 6.81, 6.14], [9.37, 3.32, 8.8]], "N": [[8.85, 3.32, 12.12], [10.38, 4.12, 4.18], [6.16, 6.73, 4.83], [8.15, 8.57, 5.26], [0.65, 10.96, 10.2], [8.71, 6.32, 3.92], [2.46, 0.34, 7.38]], "Si": [[8.39, 1.66, 4.64], [0.37, 7.02, 6.12], [2.35, 10.99, 10.5], [6.09, 11.41, 6.0], [3.53, 9.42, 3.22], [2.91, 11.78, 0.34], [3.04, 7.18, 3.31], [10.65, 3.33, 9.58], [2.9, 3.06, 3.19], [6.47, 8.24, 5.64], [10.89, 9.06, 3.46], [7.41, 8.52, 1.84], [4.66, 10.32, 12.08], [8.38, 11.63, 2.34], [4.61, 6.0, 4.58], [4.74, 9.67, 5.19], [3.6, 8.93, 10.35], [12.16, 9.54, 1.45], [7.63, 2.71, 0.94], [11.36, 1.56, 2.33], [9.85, 3.17, 5.57], [11.49, 8.96, 5.69], [11.97, 10.61, 7.16], [0.02, 0.34, 10.45], [4.93, 9.42, 8.59], [6.07, 4.36, 1.49], [3.04, 1.06, 4.27], [3.89, 1.61, 12.16], [8.77, 8.04, 3.68], [0.24, 1.76, 0.26], [9.24, 4.91, 3.16], [11.28, 6.59, 12.22], [2.9, 6.92, 1.0], [0.95, 7.99, 0.03], [11.39, 5.51, 10.07], [0.97, 6.3, 3.91], [8.28, 10.22, 0.56], [0.13, 2.01, 8.71], [5.38, 9.66, 1.93], [5.23, 0.52, 4.4], [3.73, 2.17, 9.86], [0.02, 5.42, 1.79], [1.86, 4.99, 0.39], [11.44, 5.69, 7.68], [8.73, 7.96, 8.69], [5.61, 5.69, 8.19], [5.02, 3.98, 3.5], [1.42, 5.38, 10.36], [7.17, 0.08, 9.53], [3.38, 0.11, 8.86], [4.6, 7.27, 11.69], [3.29, 9.35, 6.93], [3.22, 1.64, 6.48], [11.6, 0.45, 4.38], [6.09, 11.87, 2.49], [9.87, 11.08, 4.02], [3.78, 5.63, 6.75], [5.48, 11.6, 8.22], [9.01, 1.55, 2.38], [9.3, 11.59, 9.3], [2.27, 2.84, 0.97], [6.05, 1.01, 0.58], [11.79, 3.64, 3.26], [2.41, 3.78, 6.76], [10.46, 10.29, 12.17], [1.82, 10.74, 2.22], [9.43, 8.21, 6.42], [8.43, 11.78, 5.68], [12.25, 9.59, 9.25], [2.29, 7.33, 7.4], [10.04, 9.45, 9.97], [1.42, 11.72, 4.29], [6.24, 2.53, 4.83], [10.15, 12.12, 7.26], [10.13, 0.17, 11.27], [10.29, 2.45, 11.65], [1.58, 7.76, 9.75], [11.39, 1.7, 6.5], [6.65, 11.4, 11.55], [1.85, 11.17, 6.56], [1.39, 4.1, 4.61], [7.58, 5.83, 5.13], [6.48, 7.86, 7.98], [5.2, 5.38, 10.45], [1.94, 3.5, 9.02]]}}, "density": {"method": "It's an input.", "g_per_cm3": 2.27}, "pressure": {"method": "The static pressure at that density, in r²SCAN+rVV10 by our DFT code.", "known_error": "It was within 1.5 GPa of VASP's in 19 films. It depends on the quench, and isn't a prediction of a deposited film's stress.", "gpa": 4.0}, "thermal_conductivity": {"method": "Calculated by the harmonic theory of Allen and Feldman, in r²SCAN+rVV10 without spin, by our plane-wave PAW DFT code. That relaxed the cell's atoms again at its volume, to 0.003 eV/Å, and found its force constants by perturbation theory, at 500 eV and the k-point (¼, ¼, ¼). They were interpolated to 4×4×4 wavevectors, with the long-ranged forces of the Born charges. A mode's diffusivity sums its couplings to the others by the heat flux, and we gave that sum's delta function a Gaussian's standard deviation of 1.2 meV, which is four spacings of the lower half of the modes. The modes have Bose–Einstein statistics, and the structure is frozen at every temperature. Anharmonicity, the long free paths of sound waves, any electrons' heat and a film's interfaces are left out.", "known_error": "It failed its check, and can read far too low. For 17 films of silicon nitride, silicon and carbon at room temperature, it gave a median 0.7 of the measured value, and 0.4 to 1.0 for eight in ten. It told them apart no better than one constant does. Hydrogenated silicon came out at a third of the measured value, and a bulk diamond-like carbon at under a tenth. Three carbon films read 0.8 to 1.5 at room temperature, and 0.4 to 0.9 at 100 K.", "cautions": ["Some of these results are doubtful; see the notes after them."], "at_300_k_w_per_m_k": 0.643, "along_x_y_and_z_at_300_k_w_per_m_k": [0.657, 0.55, 0.721], "by_temperature_w_per_m_k": {"100 K": 0.383, "150 K": 0.501, "200 K": 0.571, "250 K": 0.615, "300 K": 0.643, "400 K": 0.675, "500 K": 0.691, "600 K": 0.701}, "notes_on_the_results": {"cautions": ["In this cell, halving or doubling the Gaussian changes the value at 100 K by 12%."]}}, "dielectric_response": {"method": "Perturbation theory in r²SCAN+rVV10 by our DFT code, on a shifted 2×2×2 mesh, with the ions' part from the harmonic modes at Γ. One soft mode can dominate that part in a cell.", "known_error": "These weren't checked against measurements, and defect levels in a quenched cell's gap can inflate them. In 16 cells the electronic constant was a median 7% above that of a method in VASP, and the static one 11%.", "electronic_dielectric_constant": 13.2, "static_dielectric_constant": 14.9, "mean_born_charges_e": {"H": -0.6, "N": -3.33, "Si": 0.44}}, "run_times": ["r²SCAN+rVV10 relaxation, perturbation theory with a field and Allen–Feldman sums in our DFT code (115 atoms): 1,836 s on 16 vCPUs (AMD EPYC)."]}